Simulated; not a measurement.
{"formula": "Ce2InGe2", "space_group": "P4/mbm", "property": "electric field gradients and quadrupole couplings", "method": {"name": "r²SCAN", "program": "dft", "known_error": "In our tests on 74 crystals, none a known magnet or with a U, 83 quadrupole couplings lay typically 10% from the measured ones, but small ones can be far off, and in four salts with nearly degenerate d orbitals Fe's Mössbauer splittings were mostly 1.6 to 3 times too large."}, "notes": ["The gradients are for atoms at rest. Vzz is the tensor's principal value of largest size. A coupling is the size of eQVzz/h, for the isotope's tabulated quadrupole moment Q (Stone, IAEA, INDC(NDS)-0833, 2021).", "Spin–orbit coupling is left out, which can move the gradients at and beside Ce and In. In our tests it moved some heavy elements' by next to nothing, and Bi's in Bi₂Se₃ by over half.", "The gradients are those of the magnetic state, whose order, uneven filling of the orbitals or slight distortion can give a site a gradient or an asymmetry that the structure's symmetry forbids. Where it makes a site's atoms differ, the largest is given. An NQR line leaves out the hyperfine field of that order, which would split it.", "The remaining notes are on the crystal's structure and ground state.", "r²SCAN leaves the 4f electron of trivalent Ce at the Fermi level, which can make an insulator a metal. A partly filled 4f shell has several states in r²SCAN, and a calculation can end in one that is up to 0.1 eV per atom above the lowest.", "r²SCAN can give a metal moments that are too large, or that the real one lacks, and can choose the wrong order."], "caution": "Some of these results are doubtful; see the notes after them.", "values": {"sites": {"Ce": {"Vzz_1e21_V_per_m2": null}, "In": {"Vzz_1e21_V_per_m2": -10.2, "asymmetry": 0.0, "Vzz_axis": "along c", "isotope": "115In", "quadrupole_coupling_size_MHz": 190, "highest_NQR_line_MHz": 31.7}, "Ge": {"Vzz_1e21_V_per_m2": -11.5, "asymmetry": 0.05, "isotope": "73Ge", "quadrupole_coupling_size_MHz": 54.4, "highest_NQR_line_MHz": 9.07}}}, "structure": {"cell": {"a": 7.578, "c": 4.37}, "sites": [["Ce", "4g", 0.1814, 0.6814, 0], ["In", "2b", 0, 0, 0.5], ["Ge", "4h", 0.3832, 0.8832, 0.5]], "relaxed_in": "r²SCAN", "starting_structure": "a measured one from the Crystallography Open Database"}, "ground_state": {"method": "r²SCAN", "program": "dft", "energy_above_hull_meV_per_atom": 0, "magnetic_order": "antiferromagnetic", "kind_of_order_is_decided_in_this_method": false}, "notes_on_the_results": {"notes": ["In 10²¹ V/m², Vzz comes out as +8.11 (asymmetry 0.09) at Ce. That isn't given as a value, since the f shell may be partly filled, and this calculation can't be relied on for which of its orbitals are filled.", "By Löwdin's projections, In's p orbital along the axis of Vzz holds 0.81 electrons, and the two across it 0.59 each on average. These counts move charge from anions to cations, so they compare only between sites with like neighbours, and to about 0.03 electron. In our tests such counts followed large changes of a gradient, but not always those of about 10%.", "At Ge, a coarser mesh of k-points may change the gradient by up to a quarter, or by 0.04 × 10²¹ V/m² where it is small.", "The remaining notes are on the crystal's structure and ground state.", "The magnetic order is undecided, since the lowest states are too close to rank with confidence."]}, "run_times": {"this_property": ["r²SCAN single point with electric field gradients, 2 runs (20 atoms, spin-polarised): 94 s (192 k-points) and 3.6 min (400 k-points) on 16 vCPUs (AMD EPYC).", "r²SCAN single point (20 atoms, 192 k-points, spin-polarised): 2.1 min on 16 vCPUs (AMD EPYC).", "Together these used 1.9 vCPU-hours."]}}